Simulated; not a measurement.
{"formula": "La2Ni3AgGe4", "space_group": "P-4m2", "property": "orbital make-up of the electronic states", "method": {"name": "r²SCAN, with Löwdin's projections of the states", "program": "our DFT code", "known_error": "In our tests on 61 crystals, our DFT code and VASP agreed within 0.05 eV on a centre and 1 point on a share nine times in ten, but another choice of orbitals often changes a share by 10 to 60% of itself, and typically moves a centre by 0.1 eV, or by 0.3 for an early metal's d and 0.7 for a metal's p."}, "notes": ["Our DFT code projects the states on free atoms' orbitals, made orthogonal by Löwdin's method, and our own script averages over energy, so counts and shares are approximate.", "A shell's centre is the mean energy of the middle 80% of its filled states, over all its element's atoms, and its marks are the means around their 10% and 90% points. Its count includes its share of the bonds, so a formally empty shell has one too.", "Energies are from the Fermi level, and states are counted down to −12 eV, or −17 for La 5d, Ge 4s and Ge 4p. A shell may have gaps between its marks, so its centre is a mean and needn't be a level. Weight in a distant band can pull a mark far out, and the centre too.", "Densities of states are of both spins, and are converged to about 5%, except beside narrow peaks and in dips. Those at the Fermi level are averaged over about 0.1 eV, so beside a steep edge they take in its tail.", "The rest of the states lies in shells that aren't named, such as most elements' outer s, or in no orbital, as between the atoms. Most metals' empty p shells aren't projected on, so their neighbours' counts and shares take in part of that weight.", "The d shell of La is wide enough to take in part of the neighbours' states, so its weight in the filled states and at the Fermi level can be too high.", "The f shell of La is empty in the free atom, so its count is mixed in from other states, and its weight in the filled states and at the Fermi level depends much on the projection."], "structure": {"cell": {"a": 4.256, "c": 9.91}, "sites": [["La", "2g", 0, 0.5, 0.2571], ["Ni", "1a", 0, 0, 0], ["Ni", "2g", 0, 0.5, 0.6143], ["Ag", "1b", 0.5, 0.5, 0], ["Ge", "1c", 0.5, 0.5, 0.5], ["Ge", "1d", 0, 0, 0.5], ["Ge", "2g", 0, 0.5, 0.8566]], "relaxed_in": "r²SCAN", "starting_structure": "a calculated one from the Alexandria database"}, "values": {"filled_shells": {"La 5d": {"electrons_per_atom": 2.3, "centre_eV": -2.71, "lower_mark_eV": -8.3, "upper_mark_eV": -0.4}, "La 4f": {"electrons_per_atom": 0.2, "centre_eV": -1.83, "lower_mark_eV": -5.5, "upper_mark_eV": -0.2}, "Ni 3d": {"electrons_per_atom": 8.9, "centre_eV": -1.9, "lower_mark_eV": -3.2, "upper_mark_eV": -0.8}, "Ag 4d": {"electrons_per_atom": 9.7, "centre_eV": -5.49, "lower_mark_eV": -6.1, "upper_mark_eV": -4.0}, "Ge 4s": {"electrons_per_atom": 1.4, "centre_eV": -8.76, "lower_mark_eV": -10.4, "upper_mark_eV": -4.1}, "Ge 4p": {"electrons_per_atom": 3.0, "centre_eV": -3.02, "lower_mark_eV": -6.7, "upper_mark_eV": -0.7}}, "states_at_the_fermi_level_per_eV_per_atom": 0.51, "mean_states_per_eV_per_atom_in_ranges_from_the_fermi_level": {"−1.5 to 0 eV": 0.91, "−0.3 to 0 eV": 0.59, "0 to 0.3 eV": 0.46, "0 to 1.5 eV": 0.36}, "shares_at_the_fermi_level_percent": {"Ni 3d": 36, "Ge 4p": 28, "La 5d": 22, "Ge 4s": 3, "La 4f": 3, "Ag 4d": 2, "the rest": 6}, "states_at_the_fermi_level_per_eV_per_atom_of_its_element": {"La 5d": 0.57, "La 4f": 0.087, "Ni 3d": 0.62, "Ag 4d": 0.094, "Ge 4s": 0.044, "Ge 4p": 0.35}}, "ground_state": {"method": "r²SCAN", "program": "our DFT code", "energy_above_hull_meV_per_atom": 43, "magnetic_order": "none"}, "notes_on_the_results": {"notes": ["Within 1.5 eV of the Fermi level the density of states, per eV and atom and averaged over about 0.1 eV, is highest (1.30) at −1.40 eV. Within 1.5 eV of the Fermi level it is lowest (0.25) at +1.25 eV."]}, "run_times": {"this_property": ["Our DFT code, r²SCAN single point with density of states (10 atoms, 256 k-points, 1,792-point k-mesh for the density of states): 31 s on 16 vCPUs (AMD EPYC)."]}}